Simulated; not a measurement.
{"formula": "Li4Tl3Pb", "space_group": "I4/mmm", "property": "relaxed structure and formation energy", "method": {"name": "r²SCAN", "program": "our DFT code", "known_error": "On alloys and other crystals with few anions or none in our tests, it missed measured formation enthalpies by 0.05 eV per atom and volumes by 1.5% on average. Its competing phases and elements may have used any of our builds. Put on one zero, their energies agreed within 0.13 meV per atom in nine of ten, but about one magnetic run in fifty ended in another state."}, "notes": ["A learned potential took the relaxation's first steps, and DFT finished it. No distortion of lower symmetry was looked for, except any that an order of spins or orbitals brings, so the crystal may be unstable against one.", "The values with spin–orbit coupling rest on a further run, with no atom moved. All the others leave it out. In our tests on six compounds, our DFT code and VASP differed by 0.01 eV per atom on average in the coupling's effect on the formation energy.", "The hull is built from a list of measured and predicted phases of these elements, in the same method. Most of those were relaxed by a learned potential and then loosely by DFT, which in a few left the potential's cell as it was.", "Without spin–orbit coupling, which lowers free atoms of Tl, Pb, Bi and Po, the cohesive energy is too high.", "A label such as Tl1 counts that element's sites, in the structure's order.", "The formation energy is relative to bcc Li, hcp Tl and fcc Pb.", "Our list of phases has no other structure of this formula, so none was compared."], "structure": {"cell": {"a": 5.006, "c": 13.421}, "sites": [["Li", "8g", 0, 0.5, 0.126], ["Tl", "2a", 0, 0, 0], ["Tl", "4e", 0, 0, 0.2505], ["Pb", "2b", 0, 0, 0.5]], "relaxed_in": "r²SCAN", "before_relaxation": {"source": "a calculated one from the Alexandria database", "space_group": "I4/mmm", "cell": {"a": 4.992, "c": 13.778}, "sites": [["Li", "8g", 0, 0.5, 0.1252], ["Tl", "2a", 0, 0, 0], ["Tl", "4e", 0, 0, 0.2513], ["Pb", "2b", 0, 0, 0.5]]}}, "values": {"formation_energy_eV_per_atom": -0.265, "energy_above_hull_meV_per_atom": 3, "cohesive_energy_eV_per_atom": 2.19, "band_gap_eV": 0.0, "states_at_fermi_level_per_eV_per_atom": null, "unenhanced_sommerfeld_coefficient_mJ_per_K2_per_mol_of_atoms": null, "density_g_per_cm3": 8.37, "volume_Å3_per_atom": 21.02, "magnetic_order": "none", "formation_energy_with_spin_orbit_eV_per_atom": -0.305, "band_gap_with_spin_orbit_eV": 0.0, "states_at_fermi_level_with_spin_orbit_per_eV_per_atom": null, "dimensions_of_bonding": 3, "is_polar": false, "nearest_neighbours_Å": {"Li–Tl": 3.0, "Li–Pb": 3.02}, "neighbours": {"Li": "6 Tl (2 at 3.00, 2 at 3.01 and 2 at 3.02 Å), 2 Pb at 3.02 Å and 2 Li at 3.33 and 3.38 Å", "Tl1": "8 Li at 3.02 Å, 2 Tl at 3.36 Å and 4 Pb at 3.54 Å", "Tl2": "8 Li (4 at 3.00 and 4 at 3.01 Å), 1 Pb at 3.35 Å and 5 Tl (1 at 3.36 and 4 at 3.54 Å)", "Pb": "8 Li at 3.02 Å and 6 Tl (2 at 3.35 and 4 at 3.54 Å)"}, "lowest_mixture_of_other_formulas": [{"formula": "LiTl", "space_group": "Pm-3m", "share_of_atoms": 0.75, "formation_energy_eV_per_atom": -0.251, "structure_is_from": "the Materials Project"}, {"formula": "LiPb", "space_group": "Pm-3m", "share_of_atoms": 0.25, "formation_energy_eV_per_atom": -0.319, "structure_is_from": "the Materials Project"}], "energy_above_that_mixture_meV_per_atom": 3}, "notes_on_the_results": {"notes": ["The relaxed crystal is itself among the listed phases, one from Alexandria.", "No moments survive from a start with parallel spins.", "No value is given for the states at the Fermi level or the Sommerfeld coefficient, since the k-mesh may be too coarse for them."]}, "run_times": {"relaxation_and_ground_state": ["The learned potential PET-MAD, first guess at the structure, which DFT may not use (8 atoms): 9 s on 4 vCPUs (Intel Xeon).", "Our DFT code, r²SCAN single point, 4 runs (8 atoms): from 12 s (512 k-points) to 18 s (200 k-points, spin-polarised, light settings) on 4 vCPUs (Intel Xeon), summing to 60 s.", "Our DFT code, r²SCAN relaxation (8 atoms, 243 k-points, 7 steps): 24 s on 4 vCPUs (Intel Xeon).", "Our DFT code, r²SCAN relaxation (8 atoms, 512 k-points, 8 steps): 7 s on 16 vCPUs (AMD EPYC).", "Our DFT code, r²SCAN single point with band energies (8 atoms, 256 k-points, bands at 128 k-points): 37 s on 4 vCPUs (Intel Xeon).", "Our DFT code, r²SCAN single point with density of states (8 atoms, 147 k-points, 1,176-point k-mesh for the density of states): 25 s on 4 vCPUs (Intel Xeon).", "Our DFT code, r²SCAN+SOC single point with density of states (8 atoms, 147 k-points, 1,176-point k-mesh for the density of states): 45 s on 16 vCPUs (Intel Xeon).", "Together these used 24 vCPU-minutes."]}}